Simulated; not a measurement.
{"property": "migration barrier of a dopant or an impurity", "host": "Ta", "host_structure": "bcc", "guest": "Re", "defect": "Re on a site of Ta, paired with a vacancy of Ta", "definition": "The highest point of the lowest path that was found on which the guest can travel without end in at least one direction, counted from the defect's lowest form (a form is a relaxed local minimum). As for diffusion in equilibrium, the path needn't pass through that form, though a guest that starts there has to get out of it first. Only paths on which the vacancy stays within 4.7 Å of the guest's site count, so the path has any way that the vacancy needs round the guest as well as their exchange. It leaves out the energy to form the vacancy.", "method": "Plane-wave PAW DFT in our DFT code, on the host's r²SCAN lattice, with the supercell fixed and all atoms free. Forms were relaxed from many starts and joined by climbing-image elastic bands, in r²SCAN at 420 eV, in 128 sites with 2×2×2 k-points. In all it took 8 relaxations and 9 bands in r²SCAN. r²SCAN's barrier is from single points on the deciding structures, at 520 eV with 4×4×4 k-points. It has no spin polarisation. There is no zero-point, thermal, spin–orbit or added dispersion term.", "known_errors": "r²SCAN missed 10 measured activation energies of solutes in Cu and Al by 0.23 eV on average (at worst 0.56 too low). No other host was checked. The search can miss a lower form or path. A second one, with other random starts and twice the effort, moved 3 of 97 barriers by over 0.1 eV. VASP, on the same structures, came within 0.02 eV of 18 r²SCAN barriers of closed-shell defects in hosts with a gap, on average, and 0.11 at worst.", "migration_barrier_eV": {"r2SCAN": 2.14}, "r2SCAN_barrier_is_for_travel": "in all three dimensions", "highest_hop_in_which_the_guest_moves": {"top_over_the_lowest_form_eV": {"r2SCAN": 2.14}, "top_over_its_own_lower_end_in_r2SCAN_as_relaxed_eV": 1.48}, "diffusion_by_thermal_vacancies": {"about": "The activation energy is the formation energy, less the binding (positive if they attract), plus the migration barrier, all in r²SCAN.", "r2SCAN_vacancy_formation_eV": 3.05, "r2SCAN_binding_of_the_lowest_pair_eV": 0.21, "r2SCAN_activation_energy_eV": 4.98}, "directions": {"about": "These are r²SCAN's as relaxed, and those by extent count from form A. Directions and planes are in the conventional cell, and stand for their equivalents, which together may span more dimensions than one path does. All but the lowest had a lighter search, and so are upper bounds.", "r2SCAN_barriers_by_extent_of_travel_eV": {"in all three dimensions": 2.12}}, "path": {"about": "Structures and energies here are r²SCAN's as relaxed, before the final single points, and energies count from form A. A letter stands for all of a form's copies by symmetry, and a hop may be taken either way. Up to five of the lowest forms are listed, with those on the path. Other atoms than those named may lie well off their sites.", "forms": {"A": {"r2SCAN_energy_eV": 0.0, "is": "Re on a site of Ta, with a site of Ta empty 3.3 Å from its own. Nearest to the guest are 8 Ta at 2.77 to 2.78 Å and 5 Ta at 3.30 to 3.32 Å."}, "B": {"r2SCAN_energy_eV": 0.32, "is": "Re on a site of Ta, with a site of Ta empty 4.7 Å from its own. Nearest to the guest are 8 Ta at 2.78 to 2.83 Å and 6 Ta at 3.31 to 3.34 Å."}, "C": {"r2SCAN_energy_eV": 0.64, "is": "Re on a site of Ta, with a site of Ta empty 2.9 Å from its own. Nearest to the guest are 7 Ta at 2.76 to 2.80 Å and 6 Ta at 3.26 to 3.30 Å."}}, "hops": [{"hop": 1, "between": ["C", "A"], "largest_moves": "Ta by 2.5 Å", "r2SCAN_energies_along_it_eV": [0.64, 0.79, 1.02, 1.16, 0.82, 0.26, 0.0]}, {"hop": 2, "between": ["C", "C"], "largest_moves": "Re by 3.0 Å", "r2SCAN_energies_along_it_eV": [0.64, 1.42, 2.12, 2.1, 2.12, 1.77, 1.12, 0.64], "is_the_highest": true}], "a_sequence_of_hops_that_repeats": [1, 2, 1], "at_the_highest_saddle": "Nearest to the guest are 6 Ta at 2.72 to 2.78 Å and 3 Ta at 3.31 Å."}, "r2SCAN_as_relaxed_by_sites_in_the_supercell_eV": {"128": 2.12}, "structures": {"about": "The cells are the host's r²SCAN ones. The atoms are those within 4.5 Å of the guest, in Å from it, as r²SCAN relaxed them. The saddle needn't lie beside the lowest form.", "space_group": "Im-3m (229)", "conventional_cell_ang": [[3.305, 0.0, 0.0], [0.0, 3.305, 0.0], [0.0, 0.0, 3.305]], "supercell_ang": [[0.0, 13.219, 0.0], [13.219, 0.0, 0.0], [0.0, 0.0, -13.219]], "lowest_form": ["Re 0.00 0.00 0.00", "Ta -1.56 -1.62 1.62", "Ta -1.56 1.62 1.62", "Ta -1.56 1.62 -1.62", "Ta -1.56 -1.62 -1.62", "Ta 1.72 -1.54 1.54", "Ta 1.71 1.54 1.54", "Ta 1.72 1.54 -1.54", "Ta 1.71 -1.54 -1.54", "Ta -3.30 0.00 0.00", "Ta 0.05 0.00 3.32", "Ta 0.05 3.32 0.00", "Ta 0.05 -3.32 0.00", "Ta 0.05 0.00 -3.32"], "highest_saddle": ["Re 0.00 0.00 0.00", "Ta 2.35 -0.97 0.97", "Ta -0.97 -0.97 -2.35", "Ta -0.97 2.35 0.97", "Ta 0.60 -2.65 -0.60", "Ta 0.60 0.60 2.65", "Ta -2.65 0.60 -0.60", "Ta 2.24 -0.95 -2.24", "Ta 2.24 2.24 0.95", "Ta -0.95 2.24 -2.24", "Ta -2.53 0.51 2.53", "Ta -2.53 -2.53 -0.51", "Ta 0.51 -2.53 2.53", "Ta 2.22 2.22 -2.22", "Ta 4.01 0.64 -0.64", "Ta 0.64 0.64 -4.01", "Ta 0.64 4.01 -0.64"]}, "warnings_in_any_run_including_those_set_aside": {"cutoff_below_recommended": "The cutoff of 420 eV is below the recommended 500 eV.", "neb_electronic_states": "The barrier may be based on energies from two different electronic states."}, "run_times": ["a stretch of the search, which is many r²SCAN relaxations and elastic bands, in our DFT code, 2 runs (127 atoms): 947 to 6,486 s each on 32 vCPUs (AMD EPYC).", "r²SCAN single point, at the higher cutoff and on the finer mesh, in our DFT code, 2 runs (127 atoms): 482 to 507 s each on 16 vCPUs (AMD EPYC).", "r²SCAN relaxation and single point of a cell without the pair, in our DFT code, 3 runs (127 to 128 atoms): 562 to 767 s each on 16 vCPUs (AMD EPYC)."]}